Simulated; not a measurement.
{"formula": "Rb3Mn2Br7", "space_group": "I4/mmm", "property": "refractive index and optical absorption", "method": {"name": "r²SCAN+U+rVV10 by independent particles, moved to HSE06's gap, without excitons, local fields, phonons or spin–orbit coupling", "program": "dft", "known_error": "We have no test on magnets, and in our tests on 54 other crystals with direct gaps over 1.2 eV, it missed the refractive index measured below the gap by 3% on average."}, "notes": ["In a magnet one shift for all transitions is crude, and those within an ion's own shell, which colour many such crystals, are missing.", "The onsets share the error of HSE06's gap. We have no test on such salts of divalent manganese, and in our tests on ten ionic halides without moments, to which it gave 4 to 6 eV, HSE06 was 1.1 to 2.6 eV narrower than the measured band gap.", "The remaining notes are on the crystal's structure and ground state.", "In our tests on five chlorides and bromides, the gap in r²SCAN with a U was up to 1.5 eV too narrow.", "r²SCAN+U+rVV10 can choose the wrong magnetic order, or give one to a crystal that really has none."], "values": {"refractive_index_at_long_wavelengths": 1.8, "electronic_permittivity": 3.23, "refractive_index_at_589_nm": 1.84, "refractive_index_at_589_nm_by_polarisation": {"across c": 1.84, "along c": 1.83}, "birefringence_at_long_wavelengths": 0.004, "birefringence_at_589_nm": 0.005, "abbe_number": 28, "onset_of_direct_absorption_at_1_per_μm_eV": 4.82, "onset_above_band_gap_eV": 0.38, "onset_of_direct_absorption_at_10_per_μm_eV": 5.08, "direct_absorption_at_589_nm_per_μm": 0, "efficiency_of_an_ideal_solar_cell_0.5_μm_thick_by_direct_absorption_percent": 0.0}, "structure": {"cell": {"a": 5.323, "c": 27.362}, "sites": [["Rb", "2a", 0, 0, 0], ["Rb", "4e", 0, 0, 0.1803], ["Mn", "4e", 0, 0, 0.4001], ["Br", "2b", 0, 0, 0.5], ["Br", "4e", 0, 0, 0.3039], ["Br", "8g", 0, 0.5, 0.0949]], "relaxed_in": "r²SCAN+U+rVV10 (U = 1.7 eV on Mn)", "starting_structure": "a calculated one from the Materials Project"}, "ground_state": {"method": "r²SCAN+U+rVV10", "program": "dft", "energy_above_hull_meV_per_atom": 11, "magnetic_order": "antiferromagnetic"}, "notes_on_the_results": {"notes": ["Every transition is moved up by 0.62 eV, which makes the least direct gap 4.66 eV, as in HSE06. The band gap in HSE06 is 4.45 eV, and without phonons nothing is absorbed between the two.", "The transition across r²SCAN+U+rVV10's least direct gap is forbidden or nearly so: its Kane energy 2|p|²/m is under 0.01 eV. The first transition at that point whose mean Kane energy is 1 eV or more lies 0.37 eV higher.", "The polarisations' onsets lie close together: their spread, from where one reaches 1 per μm to where all do, is 0.03 eV.", "Up to 12 eV, the mean ε₂, smoothed, has peaks of 3.2 at 5.7 eV, 3.9 at 7.8 eV and 4.1 at 9.6 eV."]}, "run_times": {"this_property": ["HSE06 single point with band energies (24 atoms, 15 k-points, bands at 7 k-points, spin-polarised): 70 s on 32 vCPUs (AMD EPYC).", "r²SCAN+U+rVV10 single point with independent-particle optics, 2 runs (24 atoms, 75 k-points, spin-polarised): 44 s (1 k-point for the optics, 84 empty bands) and 47 min (154 empty bands) on 16 vCPUs (AMD EPYC).", "Together these used 13 vCPU-hours."]}}